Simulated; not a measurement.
{"formula": "Hf3MnAl3Ge2", "space_group": "P-62m", "property": "altermagnetism and spin splitting", "method": {"name": "r²SCAN", "program": "dft", "known_error": "Its classing of a given order agreed with a second analysis for all 137 antiferromagnets in our tests, so it is as sure as the calculated order and structure."}, "notes": ["The values leave out spin–orbit coupling.", "The remaining notes are on the crystal's structure and ground state.", "r²SCAN can give a metal moments that are too large, or that the real one lacks, and can choose the wrong order."], "caution": "The crystal's structure or ground state is in some doubt; see the notes after the results.", "values": {"is_altermagnet": false, "largest_spin_moment_within_a_sphere_μB": 0.91}, "structure": {"cell": {"a": 6.6, "c": 3.973}, "sites": [["Hf", "3f", 0.399, 0, 0], ["Mn", "1a", 0, 0, 0], ["Al", "3g", 0.7691, 0, 0.5], ["Ge", "2d", "1/3", "2/3", 0.5]], "relaxed_in": "r²SCAN", "starting_structure": "a calculated one from the Alexandria database"}, "ground_state": {"method": "r²SCAN", "program": "dft", "energy_above_hull_meV_per_atom": 60, "magnetic_order": "antiferromagnetic", "kind_of_order_is_decided_in_this_method": false}, "notes_on_the_results": {"notes": ["In the calculated order, spins are opposed in all of the Mn–Mn pairs at 3.97 Å. The real crystal's pattern can be another.", "It isn't an altermagnet, since a translation takes one spin's atoms to the other's, which makes the two spins' bands the same at every k-point. None of the orders that were searched is one.", "The remaining notes are on the crystal's structure and ground state.", "The magnetic order is undecided, since the lowest states are too close to rank with confidence."]}}